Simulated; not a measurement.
{"formula": "LaZn2Al", "space_group": "Cmcm", "property": "surface energy and work function", "of": {"face": "(1 1 0)", "termination": "2 Zn, with Al at 0.79 Å beneath it as cut"}, "method": {"name": "r²SCAN on a slab", "program": "dft", "known_error": "In our r²SCAN tests, work functions were 0.2 eV too low on average and up to 0.7 (37 faces of 16 crystals), and five elements' mean surface energies within 21% of measurement; compounds' are untested."}, "notes": ["The surface stress is rough: in our test on one face of a metal, it went from 0.8 to 1.9 N/m with the mesh and the thickness.", "The cut breaks 20.6 La–Zn (3.10 to 3.52 Å), 10.3 Zn–Al (2.78 Å), 5.1 La–Al (3.16 Å) and 5.1 Zn–Zn (2.61 Å) bonds per nm², for the two new faces together.", "The slab is bare and stoichiometric. A learned potential (PET-OMat) chose its cut and starting positions, from which r²SCAN relaxed it. A reconstruction may have been missed, and no other thickness was tried."], "structure": {"cell": {"a": 4.628, "b": 10.737, "c": 6.643}, "sites": [["La", "4c", 0, 0.1015, 0.25], ["Zn", "8f", 0, 0.3842, 0.0605], ["Al", "4c", 0, 0.8014, 0.25]], "relaxed_in": "r²SCAN", "starting_structure": "a calculated one from the Alexandria database", "slab": {"atoms": 24, "thickness_A": 12.7, "surface_cell": {"a": 5.85, "b": 6.64, "gamma": 90.0}}}, "values": {"surface_energy_J_per_m2": 1.32, "work_function_eV": 4.22, "tensile_surface_stress_averaged_over_directions_N_per_m": 0.9, "outer_atoms_move_out_from_slab_middle_A": {"Zn": -0.2}}, "ground_state": {"method": "r²SCAN", "program": "dft", "energy_above_hull_meV_per_atom": 37, "magnetic_order": "none"}, "notes_on_the_results": {"notes": ["Another cut of this face gives 1.3 J/m²."]}, "run_times": {"this_property": ["The learned potential PET-OMat, first guess at the structure, which DFT may not use (8 atoms): 8 s on 4 vCPUs (Intel Xeon).", "The learned potential PET-OMat, screening and relaxations of candidate slabs, 4 runs (at most 112 atoms): from 34 s (1 face) to 2.4 min (12 faces) on 16 vCPUs (AMD EPYC), summing to 4.5 min.", "r²SCAN relaxation in a fixed cell, 6 runs (cell with vacuum): from 16 s (16 atoms, 64 k-points, 5 steps) to 57 s (32 atoms, 32 k-points, 6 steps) on 16 vCPUs, summing to 2.8 min.", "r²SCAN single point, 10 runs: from 10 s (8 atoms, 1,440 k-points) to 67 s (32 atoms, 72 k-points, cell with vacuum) on 16 vCPUs, summing to 3.8 min.", "Together these used 3.0 vCPU-hours.", "These runs were for 6 cuts of its faces together."]}}